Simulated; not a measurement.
{"formula": "Ag15Nb2V3S20", "space_group": "P-42m", "property": "spin–orbit splittings at the band edges", "method": {"name": "r²SCAN with spin–orbit coupling", "program": "dft", "known_error": "In our tests on 11 semiconductors with no atom heavier than tellurium, r²SCAN's split-off energies were typically 5% under the measured ones (in Carrier and Wei, arXiv:cond-mat/0403409), while its gaps are usually too narrow, and its spin splittings have had only one test against measurement (Sakano et al., arXiv:1205.3005)."}, "notes": ["The bands, and so the gap, were made self-consistent with spin–orbit coupling, with no atom moved.", "The remaining notes are on the crystal's structure and ground state.", "r²SCAN+rVV10 puts Cu's and Ag's filled d levels too high, so such a compound's gap is typically 0.6 to 1.1 eV too narrow, and can close."], "values": {"r²SCAN_gap_without_the_coupling_eV": 0.91, "r²SCAN_gap_with_the_coupling_eV": 0.88, "valence_top_at": "A", "conduction_bottom_at": "Γ", "valence_spin_splitting_meV": 0, "valence_spin_splitting_coefficient_α_eV_Å": "under 0.05", "conduction_spin_splitting_meV": 0, "conduction_spin_splitting_coefficient_α_eV_Å": "under 0.05"}, "structure": {"cell": {"a": 5.951, "c": 29.722}, "sites": [["Ag", "1a", 0, 0, 0], ["Ag", "2f", 0.5, 0, 0.5], ["Ag", "2g", 0, 0, 0.2016], ["Ag", "2g", 0, 0, 0.4006], ["Ag", "4m", 0, 0.5, 0.1009], ["Ag", "4m", 0, 0.5, 0.3012], ["Nb", "2g", 0, 0, 0.101], ["V", "1c", 0, 0, 0.5], ["V", "2g", 0, 0, 0.3013], ["S", "4n", 0.2173, 0.2173, 0.2579], ["S", "4n", 0.2175, 0.2175, 0.4567], ["S", "4n", 0.2175, 0.2175, 0.6555], ["S", "4n", 0.2269, 0.2269, 0.0552], ["S", "4n", 0.2272, 0.2272, 0.8534]], "relaxed_in": "r²SCAN+rVV10", "starting_structure": "a guess, made by putting other elements into another crystal's structure, and relaxing or resizing it with learned potentials"}, "ground_state": {"method": "r²SCAN+rVV10", "program": "dft", "energy_above_hull_meV_per_atom": 51, "magnetic_order": "none"}, "notes_on_the_results": {"notes": ["Without the coupling, neither edge is a threefold level that lies clear of the other bands, so no split-off energy is given.", "Spins at the valence edge: the band's two branches lie within 1 meV of each other. Near A they have no splitting that is linear in k, or one with a coefficient under 0.05 eV Å. The fit gives about 0.005, which is too small to be resolved here.", "Spins at the conduction edge: the band's two branches lie within 1 meV of each other. Near Γ they have no splitting that is linear in k, or one with a coefficient under 0.05 eV Å. The fit gives about 0.006, which is too small to be resolved here."]}, "run_times": {"this_property": ["r²SCAN single point (40 atoms, 16 k-points): 45 s on 4 vCPUs (Intel Xeon).", "r²SCAN single point (40 atoms, 50 k-points): 41 s on 16 vCPUs (Intel Xeon).", "r²SCAN single point with band energies, 2 runs (40 atoms, 32 k-points): 25 s (bands at 17 k-points) and 45 s (bands at 38 k-points) on 16 vCPUs (AMD EPYC).", "r²SCAN+SOC single point with band energies (40 atoms, 25 k-points, with a search for the band edges over many further k-points): 6.0 min on 16 vCPUs (AMD EPYC).", "Together these used 2.1 vCPU-hours."]}}